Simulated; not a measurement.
{"formula": "TiSnO3", "space_group": "R-3", "property": "Seebeck coefficient against doping and temperature", "of": {"carriers": "holes"}, "method": {"name": "Boltzmann equation at a constant relaxation time, on HSE06's bands with spin–orbit coupling, as our own script fitted them to its levels and r²SCAN's", "program": "The DFT code and BoltzTraP2 26.3.1"}, "notes": ["BoltzTraP2 interpolated the bands from 389 k-points that symmetry leaves distinct, and misses further points near the edges by about 1 meV.", "Each mass is that of one parabolic band with as many holes and the same conductivity or Seebeck coefficient.", "The values without an axis are for grains of all orientations side by side.", "While one sign of carrier conducts, the coefficient depends on how the relaxation time changes with energy, and not on its length. The second set of values has scattering in proportion to the density of states, which in doped crystals missed measurements by more, nearly always falling short, and sometimes had the wrong sign.", "The highest power factor is sought among the dopings of 10¹⁷ to 10²¹ per cm³ that give the coefficient the carriers' own sign, and leave the Fermi level within 0.5 eV of the gap.", "Doping only moves the Fermi level in the static crystal's bands, which is crude at 10²¹ per cm³. Phonon drag and polarons are left out, and whether the crystal can be so doped or so heated isn't calculated.", "The remaining notes are on the crystal's structure and ground state.", "The gap in r²SCAN+rVV10 is typically 20 to 30% too narrow, by our tests."], "caution": "Some of these results are doubtful; see the notes after them.", "values": {"net_doping_per_cm3": [1e+18, 1e+19, 1e+20, 1e+21], "seebeck_coefficient_microvolt_per_K": {"300 K": [386, 197, 61, null], "600 K": [477, 282, 114, null], "900 K": [532, 336, 155, null]}, "seebeck_coefficient_with_scattering_by_density_of_states_microvolt_per_K": {"300 K": [335, 153, 35, null], "600 K": [425, 232, 73, null], "900 K": [476, 281, 105, null]}, "seebeck_coefficient_by_axis_microvolt_per_K": {"a": {"300 K": [386, 197, 61, null], "600 K": [477, 282, 114, null], "900 K": [532, 336, 156, null]}, "c": {"300 K": [386, 197, 61, null], "600 K": [477, 282, 113, null], "900 K": [531, 334, 153, null]}}, "conductivity_over_relaxation_time_1e18_per_ohm_m_s": {"300 K": [0.065, 0.64, 5.9, null], "600 K": [0.061, 0.61, 5.7, null], "900 K": [0.058, 0.58, 5.5, null]}, "conductivity_over_relaxation_time_by_axis_1e18_per_ohm_m_s": {"a": {"300 K": [0.074, 0.73, 6.7, null], "600 K": [0.07, 0.7, 6.5, null], "900 K": [0.067, 0.66, 6.3, null]}, "c": {"300 K": [0.046, 0.45, 4.2, null], "600 K": [0.044, 0.43, 4.1, null], "900 K": [0.041, 0.41, 3.9, null]}}, "fermi_level_below_the_valence_band_top_eV": {"300 K": [-0.05, 0.02, 0.17, null], "600 K": [-0.16, -0.03, 0.15, null], "900 K": [-0.29, -0.1, 0.13, null]}, "conductivity_mass_in_electron_masses": {"300 K": [0.44, 0.44, 0.48, null], "600 K": [0.46, 0.46, 0.49, null], "900 K": [0.48, 0.49, 0.51, null]}, "seebeck_mass_in_electron_masses": {"300 K": [0.43, 0.43, 0.45, null], "600 K": [0.44, 0.44, 0.45, null], "900 K": [0.45, 0.45, 0.46, null]}, "highest_power_factor_over_relaxation_time_1e10_W_per_m_K2_s": {"300 K": 2.7, "600 K": 7.5, "900 K": 13}, "doping_at_that_power_factor_per_cm3": {"300 K": 3e+19, "600 K": 7e+19, "900 K": 1e+20}, "seebeck_coefficient_at_that_power_factor_microvolt_per_K": {"300 K": 129, "600 K": 135, "900 K": 138}, "gap_of_these_bands_eV": 1.88}, "structure": {"cell": {"a": 5.061, "c": 20.541}, "sites": [["Ti", "6c", 0, 0, 0.1701], ["Sn", "6c", 0, 0, 0.393], ["O", "18f", 0.0012, 0.3554, 0.5519]], "relaxed_in": "r²SCAN+rVV10", "starting_structure": "a calculated one from the Materials Project"}, "ground_state": {"method": "r²SCAN+rVV10", "program": "dft", "energy_above_hull_meV_per_atom": 27, "magnetic_order": "none"}, "notes_on_the_results": {"notes": ["The bands are r²SCAN's, corrected by a fit to HSE06's own levels at 51 k-points. Near the edges the fit misses a point that is left out of it by about 1 meV, on average.", "The bands have a gap of 1.88 eV, against a gap of 1.25 eV in r²SCAN with spin–orbit coupling.", "Within 0.3 eV of their top, the valence bands have maxima at Γ (one valley).", "A null Seebeck coefficient at one doping is where the Fermi level would lie over 0.5 eV beyond the gap, which wasn't calculated."], "on_the_method": {"known_error": "In our only tests with gaps over 1 eV in r²SCAN, on three oxides and TiCoSb, whose gaps reach 2.2 eV, it fell short of all 14 measured coefficients, typically by a third."}}, "run_times": {"this_property": ["r²SCAN single point, 2 runs (10 atoms): 6 s (81 k-points) and 10 s (256 k-points) on 4 vCPUs (AMD EPYC).", "r²SCAN single point with band energies, 3 runs (10 atoms, 81 k-points): from 8 s (bands at 33 k-points) to 10 s (bands at 69 k-points) on 4 vCPUs (AMD EPYC), summing to 26 s.", "r²SCAN+SOC single point with band energies, 7 runs (10 atoms, 81 k-points): from 9 s (bands at 5 k-points) to 20 s (bands at 105 k-points) on 16 vCPUs (AMD EPYC), summing to 1.7 min.", "Gaussian-process model of a hybrid's correction to the bands, 3 runs: 1 to 2 s each on 4 vCPUs (AMD EPYC), summing to 5 s.", "HSE06+SOC single point with band energies, 2 runs (10 atoms, 25 k-points, light settings): 61 s (bands at 20 k-points) and 93 s (bands at 26 k-points) on 16 vCPUs (AMD EPYC).", "BoltzTraP2, band interpolation and Boltzmann transport (10 atoms, 6 bands, 389 irreducible k-points): 6 s on 4 vCPUs (AMD EPYC).", "BoltzTraP2, band interpolation and search for valleys (10 atoms, 6 bands, 389 irreducible k-points): 4 s on 4 vCPUs (AMD EPYC).", "Together these used 72 vCPU-minutes."]}}